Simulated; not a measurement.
{"formula": "VMoSe2S2", "space_group": "P-6m2", "property": "band gap", "method": {"name": "HSE06, without phonons or spin–orbit coupling", "program": "dft", "known_error": "In our tests HSE06 left no gap in two magnets that are measured to have one of about 1 eV or more."}, "notes": ["The calculation keeps the crystal's symmetry, so it could miss a gap that needs orbitals or charges to order, or atoms to pair.", "The remaining notes are on the crystal's structure and ground state.", "Without a U, r²SCAN+rVV10 can turn an insulating sulfide or selenide with moments into a metal, as r²SCAN did GaV₄S₈ in our tests, though most such metals had no gap in HSE06 either.", "r²SCAN+rVV10 can give a metal moments that are too large, or that the real one lacks, and can choose the wrong order."], "caution": "The crystal's structure or ground state is in some doubt; see the notes after the results.", "structure": {"cell": {"a": 3.249, "c": 12.573}, "sites": [["V", "1a", 0, 0, 0], ["Mo", "1d", "1/3", "2/3", 0.5], ["Se", "2g", 0, 0, 0.3667], ["S", "2h", "1/3", "2/3", 0.1163]], "relaxed_in": "r²SCAN+rVV10", "starting_structure": "a calculated one, made by putting other elements into a structure from the Materials Project or the Crystallography Open Database and relaxing it with the learned potential PET-OMat"}, "values": {"band_gap_eV": 0.0}, "ground_state": {"method": "r²SCAN+rVV10", "program": "dft", "energy_above_hull_meV_per_atom": 39, "band_gap_eV": 0.0, "magnetic_order": "ferromagnetic", "kind_of_order_is_decided_in_this_method": false}, "notes_on_the_results": {"notes": ["The valence and conduction bands overlap, by at least 0.05 eV.", "It isn't counted as a half-metal in HSE06: the minority spin has a gap of 0.59 eV, but the Fermi level lies at or beyond its lower edge.", "The remaining notes are on the crystal's structure and ground state.", "The crystal's relaxation moved far from the starting structure.", "The crystal's relaxation began in space group Amm2 with 6 atoms in the primitive cell, and ended within 0.03 Å of the higher symmetry of space group P-6m2.", "The magnetic order is undecided, since the lowest states are too close to rank with confidence."]}, "run_times": {"this_property": ["HSE06 single point with band energies, 2 runs (6 atoms, 225 k-points, bands at 11 k-points, spin-polarised): 6.4 to 14 min each on 16 vCPUs (AMD EPYC).", "PBEsol+U single point, 2 runs (6 atoms, 30 k-points, spin-polarised): 8 s each on 4 vCPUs (AMD EPYC).", "PBEsol+U search for the lowest filling of the orbitals (6 atoms, 30 k-points, spin-polarised, light settings): 25 s on 4 vCPUs (AMD EPYC).", "Together these used 5.4 vCPU-hours."]}}